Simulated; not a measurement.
{"formula": "K3Ca2RhO6", "space_group": "C2/m", "property": "effective masses", "method": {"name": "r²SCAN without spin–orbit coupling or phonons, as the bare bands' conductivity masses, averaged over each edge's carriers at 300 K", "program": "The DFT code and BoltzTraP2 26.3.1"}, "notes": ["A carrier's mass is the harmonic mean over directions.", "The distance to the next band is the least at one k-point, among the states within 0.1 eV of the edge.", "The moments are held in their order, which a real crystal may have lost at 300 K. Another order, even of nearly the same energy, can halve or double a heavy mass.", "Values are capped at 50 mₑ. A heavier mass is only rough, and the interpolation's noise can make it far too light.", "The remaining notes are on the crystal's structure and ground state.", "r²SCAN can choose the wrong magnetic order, or give one to a crystal that really has none."], "caution": "Some of these results are doubtful; see the notes after them.", "structure": {"cell": {"a": 5.758, "b": 10.049, "c": 6.355, "beta": 107.54}, "sites": [["K", "2a", 0, 0, 0], ["K", "4g", 0, 0.3312, 0], ["Ca", "4h", 0, 0.1686, 0.5], ["Rh", "2d", 0, 0.5, 0.5], ["O", "4i", 0.2795, 0, 0.6815], ["O", "8j", 0.2101, 0.3528, 0.6877]], "relaxed_in": "r²SCAN", "starting_structure": "a calculated one from the Alexandria database"}, "values": {"electron_mass_mₑ": 7.4, "electron_masses_by_direction_mₑ": {"along a": 3.0, "along b": 14, "normal to the ab plane": "over 50"}, "electron_density_of_states_mass_mₑ": 11, "effective_density_of_conduction_states_at_300_K_per_cm3": 9.4e+20, "distance_to_the_next_conduction_band_of_its_spin_eV": 0.0, "hole_mass_mₑ": 9.2, "hole_masses_by_direction_mₑ": {"along b": 4.7, "at 4° from a": 9.7, "at 4° from the normal to the ab plane": "over 50"}, "hole_density_of_states_mass_mₑ": 13, "effective_density_of_valence_states_at_300_K_per_cm3": 1.2e+21, "distance_to_the_next_valence_band_of_its_spin_eV": 0.31}, "ground_state": {"method": "r²SCAN", "program": "dft", "energy_above_hull_meV_per_atom": 5, "magnetic_order": "antiferromagnetic"}, "notes_on_the_results": {"notes": ["Electrons: 2.98 mₑ along a, 14.4 along b and 1300 normal to the ab plane, with a harmonic mean of 7.39. Their density-of-states mass, with all bands and valleys, is 11.2 mₑ. At the edge's own wavevector, the next band of its spin lies 0.15 eV higher. Among the states within 0.1 eV of the edge, that vertical distance falls to zero.", "Holes: 4.72 mₑ along b, 9.70 at 4° from a and 94 at 4° from the normal to the ab plane, with a harmonic mean of 9.22. Their density-of-states mass, with all bands and valleys, is 13.3 mₑ. At the edge's own wavevector, the next band of its spin lies 0.47 eV lower. Among the states within 0.1 eV of the edge, that vertical distance falls to about 0.31 eV.", "The gap of these bands, 0.31 eV, is well under HSE06's, 1.69, but HSE06 can overstate the gaps of such compounds, so either may be the nearer.", "The real crystal may be a metal, without these band edges.", "The magnetic cell is twice as large as the crystal's primitive cell. That folds the bands, so the next band can be the same one, brought from another wavevector.", "The remaining notes are on the crystal's structure and ground state.", "Without a U, the gap in r²SCAN of a compound with moments on an open d shell can be several times too narrow.", "The ground state leaves out spin–orbit coupling, which is strong on Rh, and can change or remove the moments, and with them the order and any gap."], "on_the_method": {"known_error": "We have no test on magnets or on bands as narrow as its electrons' and holes', whose masses depend strongly on the functional, and whose real carriers often hop as small polarons."}}, "run_times": {"this_property": ["r²SCAN single point with band energies, 6 runs (24 atoms, 120 k-points, spin-polarised): from 31 s (bands at 2 k-points) to 3.9 min (bands at 320 k-points) on 16 vCPUs (Intel Xeon), summing to 11 min.", "BoltzTraP2, band interpolation and Boltzmann transport (24 atoms, 8 bands, 419 irreducible k-points): 7 s on 4 vCPUs (Intel Xeon).", "Together these used 3.0 vCPU-hours."]}}